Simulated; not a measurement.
{"formula": "K2Tl2Te2Se", "space_group": "C2/m", "property": "optical response and colour of a metal", "method": {"name": "r²SCAN+rVV10", "program": "dft", "known_error": "In our tests on 21 metals, its reflectance near 633 nm missed the measured one by 4 percentage points in the median, but by 19 to 28 in copper, TiN and AuAl₂, and in an earlier test by 38 in VN."}, "notes": ["The spectrum is that of independent particles, without local fields or spin–orbit coupling. The free electrons' damping isn't calculated, but taken as 0.1 eV. The transitions between bands are smeared by 0.1 eV, and their lifetimes, which would smooth peaks and dips, are left out.", "A reflectance is a flat surface's at normal incidence, and the colour is that of its mirror reflection in daylight. They and ε are means over polarisations. The film is free-standing and has that mean ε, and the sunlight is AM1.5G. The sphere is far smaller than the wavelength, and a value for a range is a mean over photon energy. The dip is the lowest clear local minimum from 390 to 750 nm, and its place is only rough."], "caution": "Some of these results are doubtful; see the notes after them.", "structure": {"cell": {"a": 15.576, "b": 4.558, "c": 8.595, "beta": 120.54}, "sites": [["K", "4i", 0.4665, 0, 0.2361], ["Tl", "4i", 0.1947, 0, 0.2803], ["Te", "4i", 0.157, 0, 0.6142], ["Se", "2a", 0, 0, 0]], "relaxed_in": "r²SCAN+rVV10", "starting_structure": "a calculated one from the Alexandria database"}, "values": {"unscreened_plasma_energy_of_free_electrons_eV": null, "polarisation_of_plasmon_and_onset": "none, as they are those of the mean ε", "lowest_plasmon_eV": null, "interband_onset_eV": null, "reflectance_percent": {"450 nm": 25, "550 nm": 37, "633 nm": 49, "650 nm": 49}, "permittivity_at_633_nm": {"ε1": 3.7, "ε2": 3.5}, "dip_in_reflectance": {"wavelength_nm": 500, "reflectance_percent": 21}, "interband_ε2": {"0.5 eV": 12, "0.75 eV": 11, "1 eV": 14, "1.25 eV": 15, "1.5 eV": 8.7, "2 eV": 3.7, "3 eV": 5.0, "5 eV": 7.6}, "colour_CIELAB": {"L*": 67, "a*": 12, "b*": 17, "C*": 21}, "sunlight_absorbed_by_an_opaque_piece_percent": 64, "daylight_through_a_10_nm_film_percent": 66, "width_of_hyperbolic_range_eV": 0.69, "absorption_of_a_small_sphere_in_water_um2_per_um3": {"400 to 700 nm": 20, "700 to 1350 nm": 2.4}, "mean_interband_ε2_from_800_to_2500_nm": 13}, "ground_state": {"method": "r²SCAN+rVV10", "program": "dft", "energy_above_hull_meV_per_atom": 59, "magnetic_order": "none"}, "notes_on_the_results": {"notes": ["In this method it is a semimetal, whose few free carriers depend on how the Fermi level is smeared. Their plasma energy comes out about 0.7 eV (1.2 at 43° from a, 0.4 along b and 0.2 at 13° from c), which is too rough to count as a value, and the plasmon gets none either.", "Up to 8 eV, the mean ε₂ of the transitions between bands has local peaks of 17 at 1.1 eV, 5.3 at 2.8 eV and 8.6 at 4.8 eV. It is already over 1 at 0.3 eV, the lowest energy that is looked at, so no onset is given.", "At 633 nm, by axis, ε is −7.0 + 1.3i at 56° from a, 7.8 + 1.2i at 26° from c and 10 + 8.0i along b. Depending on the polarisation, the reflectance runs from 23 to 89%, a contrast of 66 points.", "Between 0.5 and 5 eV, a small sphere of it in water absorbs with its most prominent peak at 2.13 eV, where its cross-section for each volume is 57 μm² per μm³ and ε is −3.5 + 1.5i for the polarisation that absorbs most. The sphere's plasmon needs ε₁ near −3.5 and a small ε₂.", "From 1.59 eV to 2.28 eV the crystal is hyperbolic: ε₁ is negative for one polarisation and positive for another, and in both larger in size than ε₂. The loss matters least at 1.88 eV, where ε is −9.9 + 1.3i at 56° from a and 7.4 + 0.97i at 25° from c. Its lower end is set by the negative ε₁, and just beyond it ε is −19 + 20i at 51° from a. Its upper end is set by the negative ε₁, and just beyond it ε is −1.2 + 1.3i at 59° from a.", "The remaining notes are on the crystal's structure and ground state.", "The ground state's bands, in r²SCAN+rVV10, touch or overlap only slightly, and that functional can close a real gap.", "Spin–orbit coupling takes the ground state's density of states at the Fermi level from 0.03 to 0.01 per eV per atom."]}, "run_times": {"this_property": ["r²SCAN+rVV10 single point with independent-particle optics (7 atoms, 135 k-points, 116 bands, k·p interpolation between the k-points): 79 s on 4 vCPUs (Intel Xeon)."]}}